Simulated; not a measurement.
{"formula": "ScNpBr6", "space_group": "C2/m", "property": "magnetic ground state among collinear orders", "method": {"name": "r²SCAN+rVV10", "program": "dft", "known_error": "On compounds of Ce, Yb and the actinides in our tests, it told rightly whether a magnet has a net moment or is an antiferromagnet in 29 of 41, and gave moments to 30 of 43 that have no magnetic order."}, "notes": ["The moments are spins alone, and a site's is that within a sphere whose radius is about 0.4 of its atom's shortest bond.", "The values with spin–orbit coupling rest on a further run, with no atom moved and the spins started along c. All the others leave it out. A small change in an actinide's spin doesn't show that the coupling matters little.", "A partly filled 5f shell has several states in r²SCAN, and a calculation can end in one that is up to 0.1 eV per atom above the lowest, with another gap and another ranking of the magnetic orders.", "The moments on neptunium are the spins alone, without the orbital moment, which opposes the spin and is usually as large or larger. The real moments on neptunium, and their order, may be quite different, or they may vanish.", "r²SCAN puts the filled 5f levels of neptunium too high and the empty ones too low, so the real gap may be much wider than r²SCAN's, as it was by 1.5 to 2 eV in our tests of three dioxides.", "With spin–orbit coupling a gap in r²SCAN+rVV10 is usually too narrow, so it needn't be nearer the real one than the gap without."], "caution": "Some of these results are doubtful; see the notes after them.", "values": {"magnetic_order": "ferromagnetic", "kind_of_order_is_decided_in_this_method": false, "net_moment_μB_per_formula_unit": 4.0, "magnetisation_T": 0.18, "site_moments_μB": {"Np": 3.74}, "with_spin_orbit": {"sizes_of_spin_moments_μB": {"Np": 3.61}, "net_spin_moment_μB_per_formula_unit": 3.88}, "without_it_on_the_same_k_points": {"sizes_of_spin_moments_μB": {"Np": 3.74}, "net_spin_moment_μB_per_formula_unit": 4.0}, "list_of_orders": [{"order": "spins opposed in half of the Np–Np pairs at 6.73 Å and half at 6.81 Å", "energy_meV_per_magnetic_atom": -2.6}, {"order": "spins opposed in 3/4 of the Np–Np pairs at 6.73 Å and all at 6.81 Å", "energy_meV_per_magnetic_atom": -2.1}, {"order": "spins opposed in half of the Np–Np pairs at 6.73 Å and none at 6.81 Å", "energy_meV_per_magnetic_atom": -1.6}, {"order": "spins opposed in half of the Np–Np pairs at 6.73 Å and all at 6.81 Å", "energy_meV_per_magnetic_atom": -1.2}, {"order": "spins opposed in all of the Np–Np pairs at 6.73 Å and all at 6.81 Å", "energy_meV_per_magnetic_atom": -1.2}, {"order": "parallel spins", "energy_meV_per_magnetic_atom": 0}]}, "structure": {"cell": {"a": 6.888, "b": 11.564, "c": 6.813, "beta": 107.2}, "sites": [["Sc", "2a", 0, 0, 0], ["Np", "2d", 0, 0.5, 0.5], ["Br", "4i", 0.2473, 0, 0.7673], ["Br", "8j", 0.2235, 0.1625, 0.236]], "relaxed_in": "r²SCAN+rVV10", "starting_structure": "a calculated one from the Alexandria database"}, "ground_state": {"method": "r²SCAN+rVV10", "program": "dft", "energy_above_hull_meV_per_atom": 79}, "notes_on_the_results": {"notes": ["By their coarse meshes of k-points, the list's energies can be several meV off.", "The magnetic order is undecided, since the lowest states are too close to rank with confidence. One of them has opposed spins and no net moment, and the values are for another.", "This is the lowest state found from 12 collinear starts. The list's distances and energies, per Np, are from rougher runs with fewer k-points, on the structure relaxed from parallel spins. With the full k-points, and relaxed only where that promised a gain, the best other state lies 0.1 meV per Np higher. The gap depends on the order: in r²SCAN+rVV10 and on the same k-points, another state, with opposed spins and no net moment, has a gap that is 0.14 eV wider. The list leaves out further states, from −1.2 up."]}}